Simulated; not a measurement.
{"formula": "C6H9N3O5", "space_group": "P-1", "property": "electric field gradients and quadrupole couplings", "method": {"name": "r²SCAN+rVV10", "program": "dft", "known_error": "In our tests on 74 crystals, 83 quadrupole couplings of various elements lay typically 10% from the measured ones, and within 25% four times in five, though small ones can be far off."}, "notes": ["The gradients are for atoms at rest. Vzz is the tensor's principal value of largest size. A coupling is the size of eQVzz/h, for the isotope's tabulated quadrupole moment Q (Stone, IAEA, INDC(NDS)-0833, 2021). A site's number counts its element's sites in the structure's order.", "Our tests had no ²H, and no ¹⁴N in a molecule. Where water or a CH₃, NH₃ or NH₄ group turns, a measured coupling is an average, and can be far smaller.", "The remaining notes are on the crystal's structure and ground state.", "In a crystal of molecules, the gap in r²SCAN+rVV10 was typically 35 to 45% narrower than by G₀W₀ in our tests."], "caution": "Some of these results are doubtful; see the notes after them.", "values": {"sites": {"C1": {"Vzz_1e21_V_per_m2": 1.92, "asymmetry": 0.2}, "C2": {"Vzz_1e21_V_per_m2": 4.35, "asymmetry": 0.44}, "C3": {"Vzz_1e21_V_per_m2": 3.79, "asymmetry": 0.98}, "C4": {"Vzz_1e21_V_per_m2": 2.25, "asymmetry": 0.85}, "C5": {"Vzz_1e21_V_per_m2": 3.38, "asymmetry": 0.09}, "C6": {"Vzz_1e21_V_per_m2": 4.0, "asymmetry": 0.71}, "H1": {"Vzz_1e21_V_per_m2": 2.92, "asymmetry": 0.07, "isotope": "2H", "quadrupole_coupling_size_MHz": 0.202, "highest_NQR_line_MHz": 0.155}, "H2": {"Vzz_1e21_V_per_m2": 2.71, "asymmetry": 0.05, "isotope": "2H", "quadrupole_coupling_size_MHz": 0.187, "highest_NQR_line_MHz": 0.143}, "H3": {"Vzz_1e21_V_per_m2": 2.62, "asymmetry": 0.07, "isotope": "2H", "quadrupole_coupling_size_MHz": 0.181, "highest_NQR_line_MHz": 0.139}, "H4": {"Vzz_1e21_V_per_m2": 1.84, "asymmetry": 0.28, "isotope": "2H", "quadrupole_coupling_size_MHz": 0.127, "highest_NQR_line_MHz": 0.104}, "H5": {"Vzz_1e21_V_per_m2": 3.0, "asymmetry": 0.16, "isotope": "2H", "quadrupole_coupling_size_MHz": 0.207, "highest_NQR_line_MHz": 0.164}, "H6": {"Vzz_1e21_V_per_m2": 2.77, "asymmetry": 0.19, "isotope": "2H", "quadrupole_coupling_size_MHz": 0.191, "highest_NQR_line_MHz": 0.153}, "H7": {"Vzz_1e21_V_per_m2": 3.48, "asymmetry": 0.11, "isotope": "2H", "quadrupole_coupling_size_MHz": 0.241, "highest_NQR_line_MHz": 0.187}, "H8": {"Vzz_1e21_V_per_m2": 1.76, "asymmetry": 0.16, "isotope": "2H", "quadrupole_coupling_size_MHz": 0.122, "highest_NQR_line_MHz": 0.096}, "H9": {"Vzz_1e21_V_per_m2": 3.54, "asymmetry": 0.11, "isotope": "2H", "quadrupole_coupling_size_MHz": 0.245, "highest_NQR_line_MHz": 0.19}, "O1": {"Vzz_1e21_V_per_m2": -12.0, "asymmetry": 0.59, "isotope": "17O", "quadrupole_coupling_size_MHz": 7.41, "highest_NQR_line_MHz": 2.1}, "O2": {"Vzz_1e21_V_per_m2": -12.4, "asymmetry": 0.45, "isotope": "17O", "quadrupole_coupling_size_MHz": 7.7, "highest_NQR_line_MHz": 2.23}, "O3": {"Vzz_1e21_V_per_m2": 11.6, "asymmetry": 0.11, "isotope": "17O", "quadrupole_coupling_size_MHz": 7.19, "highest_NQR_line_MHz": 2.15}, "O4": {"Vzz_1e21_V_per_m2": -12.6, "asymmetry": 0.83, "isotope": "17O", "quadrupole_coupling_size_MHz": 7.81, "highest_NQR_line_MHz": 2.12}, "O5": {"Vzz_1e21_V_per_m2": -14.1, "asymmetry": 0.13, "isotope": "17O", "quadrupole_coupling_size_MHz": 8.72, "highest_NQR_line_MHz": 2.61}, "N1": {"Vzz_1e21_V_per_m2": -8.1, "asymmetry": 0.16, "Vzz_axis": "at 54° to its shortest bond (to C)", "isotope": "14N", "quadrupole_coupling_size_MHz": 4.01, "highest_NQR_line_MHz": 3.16}, "N2": {"Vzz_1e21_V_per_m2": 3.7, "asymmetry": 0.72, "Vzz_axis": "at 84° to the line to its nearest atom, an H", "isotope": "14N", "quadrupole_coupling_size_MHz": 1.83, "highest_NQR_line_MHz": 1.7}, "N3": {"Vzz_1e21_V_per_m2": -5.75, "asymmetry": 0.62, "Vzz_axis": "at 89° to the line to its nearest atom, an H", "isotope": "14N", "quadrupole_coupling_size_MHz": 2.84, "highest_NQR_line_MHz": 2.57}}}, "structure": {"cell": {"a": 6.065, "b": 6.289, "c": 11.03, "alpha": 74.81, "beta": 84.09, "gamma": 86.87}, "sites": [["C", "2i", 0.1689, 0.278, 0.3532], ["C", "2i", 0.1829, 0.5061, 0.3332], ["C", "2i", 0.1889, 0.1994, 0.2478], ["C", "2i", 0.229, 0.5618, 0.1194], ["C", "2i", 0.2851, 0.2877, 0.8299], ["C", "2i", 0.321, 0.1847, 0.7163], ["H", "2i", 0.1459, 0.1688, 0.4467], ["H", "2i", 0.1723, 0.5777, 0.4134], ["H", "2i", 0.1837, 0.0267, 0.2485], ["H", "2i", 0.2384, 0.2769, 0.0529], ["H", "2i", 0.2633, 0.8576, 0.9884], ["H", "2i", 0.2664, 0.6249, 0.9275], ["H", "2i", 0.31, 0.6436, 0.6239], ["H", "2i", 0.3398, 0.9098, 0.6675], ["H", "2i", 0.4609, 0.7729, 0.5092], ["O", "2i", 0.2673, 0.1588, 0.9382], ["O", "2i", 0.2779, 0.4933, 0.8017], ["O", "2i", 0.3239, 0.9702, 0.7466], ["O", "2i", 0.3295, 0.7901, 0.5655], ["O", "2i", 0.3446, 0.3021, 0.6082], ["N", "2i", 0.2105, 0.6468, 0.2205], ["N", "2i", 0.22, 0.3402, 0.1335], ["N", "2i", 0.2574, 0.6904, 0.004]], "relaxed_in": "r²SCAN+rVV10", "starting_structure": "a measured one from the Crystallography Open Database"}, "ground_state": {"method": "r²SCAN+rVV10", "program": "dft", "energy_above_hull_meV_per_atom": 147, "magnetic_order": "none"}, "notes_on_the_results": {"notes": ["By Löwdin's projections, N1's p orbital along the axis of Vzz holds 1.60 electrons, and the two across it 1.18 each on average; N2's p orbital along the axis of Vzz holds 1.18 electrons, and the two across it 1.40 each on average; N3's p orbital along the axis of Vzz holds 1.60 electrons, and the two across it 1.30 each on average. These counts move charge from anions to cations, so they compare only between sites with like neighbours, and to about 0.03 electron. In our tests such counts followed large changes of a gradient, but not always those of about 10%.", "Where the asymmetry is near 1, Vzz's sign and axis say little.", "The remaining notes are on the crystal's structure and ground state.", "Its volume ends 5% smaller than in the measured structure from which it began. The calculation leaves out thermal and zero-point expansion."]}, "run_times": {"this_property": ["r²SCAN+rVV10 single point with electric field gradients (46 atoms, 108 k-points): 25 s on 16 vCPUs (AMD EPYC).", "r²SCAN+rVV10 single point (46 atoms, 108 k-points): 28 s on 16 vCPUs (AMD EPYC).", "Together these used 14 vCPU-minutes."]}}